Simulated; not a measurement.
{"formula": "Pd12Ag3Ge", "space_group": "P4/mmm", "property": "plasma frequency and Fermi velocity", "method": {"name": "r²SCAN", "program": "The DFT code and BoltzTraP2 26.3.1", "known_error": "In our tests on 28 metals, its plasma frequencies missed the measured ones by 13% in the median and were mostly too high, most of all in the magnets Fe and FeSn, at 1.7 and 2.6 times the measured."}, "notes": ["BoltzTraP2 interpolated the bands from 10098 irreducible k-points. The sums over the Fermi surface are at 300 K, without spin–orbit coupling. The plasma frequency is Drude's, unscreened. All electrons are taken to have one mean free path λ, which isn't calculated. Correlations that make electrons heavier are left out.", "These are the figures of the magnetic order that is given, and can change much with that order."], "caution": "The crystal's structure or ground state is in some doubt; see the notes after the results.", "values": {"plasma_frequency_eV": 4.62, "rms_fermi_velocity_1e5_m_per_s": 3.49, "resistivity_times_mean_free_path_1e-16_ohm_m2": 9.87, "lowest_plasma_frequency_eV": 4.59, "highest_plasma_frequency_eV": 4.64, "resistivity_times_mean_free_path_along_best_axis_1e-16_ohm_m2": 9.68, "resistivity_times_mean_free_path_along_worst_axis_1e-16_ohm_m2": 9.96, "spin_polarisation_of_current_percent": 4}, "structure": {"cell": {"a": 3.995, "c": 15.323}, "sites": [["Pd", "1a", 0, 0, 0], ["Pd", "1b", 0, 0, 0.5], ["Pd", "2g", 0, 0, 0.2538], ["Pd", "4i", 0, 0.5, 0.1269], ["Pd", "4i", 0, 0.5, 0.3828], ["Ag", "1c", 0.5, 0.5, 0], ["Ag", "2h", 0.5, 0.5, 0.254], ["Ge", "1d", 0.5, 0.5, 0.5]], "relaxed_in": "r²SCAN", "starting_structure": "a calculated one from the Alexandria database"}, "ground_state": {"method": "r²SCAN", "program": "dft", "energy_above_hull_meV_per_atom": 42, "magnetic_order": "ferromagnetic", "kind_of_order_is_decided_in_this_method": false}, "notes_on_the_results": {"notes": ["The plasma frequency is 4.64 eV in the ab plane and 4.59 along c, with a root mean square of 4.62.", "The resistivity times λ is 9.96 × 10⁻¹⁶ Ω m² in the ab plane and 9.68 along c, with a harmonic mean of 9.87.", "The mean plasma frequency is 3.34 eV for the majority spin and 3.20 eV for the minority spin, which add in squares. In these sums the two spins have 0.47 and 0.56 states per eV and atom, with root-mean-square velocities of 3.74 and 3.27 × 10⁵ m/s. With one relaxation time, the current's spin polarisation is 4%, in favour of the majority spin.", "The remaining notes are on the crystal's structure and ground state.", "The magnetic order is undecided, since the lowest states are too close to rank with confidence. DFT often gives a metal weak moments that the real one lacks, so this one's may not be real."]}, "run_times": {"this_property": ["r²SCAN single point with band energies, 71 runs (16 atoms, 1,152 k-points, spin-polarised): from 46 s (bands at 160 k-points) to 4.6 min (bands at 281 k-points) on 16 vCPUs, summing to 2.5 h.", "BoltzTraP2, band interpolation and Boltzmann transport, 5 runs (16 atoms): from 5 s (24 bands, 44 irreducible k-points) to 28 s (24 bands, 1,377 irreducible k-points) on 4 vCPUs (AMD EPYC), summing to 68 s.", "BoltzTraP2, band interpolation and Boltzmann transport, 2 runs (16 atoms, 24 bands): 76 s (3,655 irreducible k-points) and 10 min (10,098 irreducible k-points) on 32 vCPUs (Intel Xeon).", "Together these used 46 vCPU-hours."]}}